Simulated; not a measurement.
{"formula": "Ba2GePo2S2", "space_group": "P2_1/m", "property": "orbital make-up of the electronic states", "method": {"name": "r²SCAN+rVV10, with Löwdin's projections of the states", "program": "our DFT code", "known_error": "In our tests on 61 crystals, our DFT code and VASP agreed within 0.05 eV on a centre and 1 point on a share nine times in ten, but another choice of orbitals often changes a share by 10 to 60% of itself, and typically moves a centre by 0.1 eV, or by 0.3 for an early metal's d and 0.7 for a metal's p."}, "notes": ["Our DFT code projects the states on free atoms' orbitals, made orthogonal by Löwdin's method, and our own script averages over energy, so counts and shares are approximate.", "A shell's centre is the mean energy of the middle 80% of its filled states, over all its element's atoms, and its marks are the means around their 10% and 90% points. Its count includes its share of the bonds, so a formally empty shell has one too.", "Energies are from the valence-band top, and states are counted down to −17 eV. A shell may have gaps between its marks, so its centre is a mean and needn't be a level. Weight in a distant band can pull a mark far out, and the centre too.", "The shares of the highest filled and the lowest empty state are means over any states that are degenerate with them. Those within 0.3 eV can differ, since a flatter band nearby can outweigh that state.", "The rest of the states lies in shells that aren't named, such as most elements' outer s, or in no orbital, as between the atoms. Most metals' empty p shells aren't projected on, so their neighbours' counts and shares take in part of that weight.", "The empty d shell of Ba is projected on for the shares, and not for the counts.", "The d shell of Ba is wide enough to take in part of the neighbours' states, so its weight in the filled states can be too high.", "These states are calculated without spin–orbit coupling, which would split Ba 5p and Po 6p, and could mix or swap the make-up of the band edges.", "The remaining notes are on the crystal's structure and ground state.", "Nearly all the compounds of Po from which the hull is built are copies of like elements' compounds, so a missing competing phase is likelier than usual.", "The ground state's two gaps alone don't show whether spin–orbit coupling has inverted the bands.", "Without spin–orbit coupling, the gap in r²SCAN+rVV10 of a compound of Pb, Bi or Po can be far wider than the real one, as it is in PbTe and Bi₂Te₃.", "With spin–orbit coupling a gap in r²SCAN+rVV10 is usually too narrow, unless the bands are inverted, so it needn't be nearer the real one than the gap without."], "structure": {"cell": {"a": 7.458, "b": 7.122, "c": 9.049, "beta": 107.51}, "sites": [["Ba", "2e", 0.1874, 0.25, 0.0463], ["Ba", "2e", 0.214, 0.25, 0.5553], ["Ge", "2e", 0.7784, 0.25, 0.6904], ["Po", "2e", 0.6093, 0.25, 0.3854], ["Po", "2e", 0.6201, 0.25, 0.9198], ["S", "4f", 0.0204, 0.5077, 0.26]], "relaxed_in": "r²SCAN+rVV10", "starting_structure": "a guess, made by putting other elements into another crystal's structure, with its cell estimated from like compounds, by learned potentials and a fit to DFT's volumes"}, "values": {"filled_shells": {"Ba 5p": {"electrons_per_atom": 6.0, "centre_eV": -13.16, "lower_mark_eV": -13.8, "upper_mark_eV": -12.3}, "Ge 4s": {"electrons_per_atom": 1.3, "centre_eV": -9.59, "lower_mark_eV": -14.5, "upper_mark_eV": -7.0}, "Ge 4p": {"electrons_per_atom": 2.4, "centre_eV": null, "lower_mark_eV": null, "upper_mark_eV": -2.7}, "Po 6p": {"electrons_per_atom": 4.7, "centre_eV": -1.67, "lower_mark_eV": -4.2, "upper_mark_eV": -0.7}, "S 3p": {"electrons_per_atom": 5.0, "centre_eV": -2.83, "lower_mark_eV": -5.2, "upper_mark_eV": -1.5}}, "shares_within_0.3_eV_of_the_valence_band_top_percent": {"Po 6p": 84, "S 3p": 8, "Ba 5d": 4, "Ge 4p": 1, "the rest": 3}, "shares_within_0.3_eV_of_the_conduction_band_bottom_percent": {"Po 6p": 40, "Ge 4s": 22, "Ba 5d": 13, "S 3p": 9, "Ge 4p": 7, "the rest": 9}, "shares_of_the_highest_filled_state_percent": {"Po 6p": 86, "S 3p": 9, "Ba 5d": 3, "the rest": 1}, "shares_of_the_lowest_empty_state_percent": {"Po 6p": 37, "Ge 4s": 22, "Ba 5d": 17, "S 3p": 9, "Ge 4p": 7, "the rest": 9}}, "ground_state": {"method": "r²SCAN+rVV10", "program": "our DFT code", "energy_above_hull_meV_per_atom": 0, "magnetic_order": "none"}, "notes_on_the_results": {"notes": ["Part of Ge 4p lies far down, among the s bands, which pull its lower mark down to −13.0 eV, and can pull its centre too, which comes out at −5.59 eV, so neither is given as a value.", "The highest energy at which Ba 5p holds most of the states is −12.64 eV, with no empty range between that and the next filled states."]}, "run_times": {"this_property": ["Our DFT code, r²SCAN+rVV10 single point with density of states, 2 runs (14 atoms, 4×4×4 k-mesh, 448-point k-mesh for the density of states): 43 s to 2.6 min each on 16 vCPUs.", "Of these, the runs added for the analysis of the shells (methods run: r²SCAN+rVV10) used 42 vCPU-minutes.", "Of these, the runs added for the analysis of the band edges (methods run: r²SCAN+rVV10) used 11 vCPU-minutes.", "A calculation may also rest on runs that weren't added for it."]}}